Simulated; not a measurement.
{"formula": "TaVNi", "space_group": "Imma", "property": "Bader charges", "method": {"name": "r²SCAN, with Bader's analysis of the density", "program": "our DFT code", "known_error": "In our tests on over 100 crystals, our DFT code's and VASP's mean charges of an element differed by 0.01 e in the median, and by about 0.3 e at most, in perchlorates, where our DFT code's match a calculation with all the electrons."}, "notes": ["A Bader charge is not an oxidation state: in a salt it's usually smaller, and in an alloy it also counts how the atoms share the space.", "Our own script averages the atoms' charges, and gives any maximum of the density on a bond between two like atoms of a non-metal or metalloid to those atoms.", "Electrons between the atoms, as in an electride, count as an atom's unless the density has a maximum there.", "The values leave out spin–orbit coupling."], "caution": "The crystal's structure or ground state is in some doubt; see the notes after the results.", "structure": {"cell": {"a": 4.777, "b": 4.956, "c": 6.988}, "sites": [["Ta", "4e", 0, 0.25, 0.6225], ["V", "4c", 0.25, 0.25, 0.25], ["Ni", "4a", 0, 0, 0]], "relaxed_in": "r²SCAN", "starting_structure": "a calculated one from the Alexandria database"}, "values": {"mean_charges_e": {"Ta": 0.58, "V": 0.42, "Ni": -1.0}, "mean_basin_volumes_Å3": {"Ta": 16.2, "V": 11.2, "Ni": 13.9}}, "ground_state": {"method": "r²SCAN", "program": "our DFT code", "energy_above_hull_meV_per_atom": 50, "magnetic_order": "ferromagnetic"}, "notes_on_the_results": {"notes": ["The remaining notes are on the crystal's structure and ground state.", "Another structure of this formula, one from the Materials Project in space group Amm2, lies 38 meV per atom below the crystal.", "DFT often gives a metal weak moments that the real one lacks, so this one's may not be real."]}, "run_times": {"this_property": ["Our DFT code, r²SCAN single point with Bader charges (6 atoms, 1,152 k-points, spin-polarised): 2.8 min on 4 vCPUs (Intel Xeon)."]}}